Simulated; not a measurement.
{"formula": "Sc4Rh2Cu3", "space_group": "C2/m", "property": "Bader charges", "method": {"name": "r²SCAN, with Bader's analysis of the density", "program": "our DFT code", "known_error": "In our tests on over 100 crystals, our DFT code's and VASP's mean charges of an element differed by 0.01 e in the median, and by about 0.3 e at most, in perchlorates, where our DFT code's match a calculation with all the electrons."}, "notes": ["Sites are numbered by element in the order of the structure's list, and are given only where an element's atoms differ by 0.05 e or more.", "A Bader charge is not an oxidation state: in a salt it's usually smaller, and in an alloy it also counts how the atoms share the space.", "Our own script averages the atoms' charges, and gives any maximum of the density on a bond between two like atoms of a non-metal or metalloid to those atoms.", "Electrons between the atoms, as in an electride, count as an atom's unless the density has a maximum there."], "structure": {"cell": {"a": 7.931, "b": 4.294, "c": 8.623, "beta": 95.21}, "sites": [["Sc", "4i", 0.025, 0, 0.3302], ["Sc", "4i", 0.34, 0, 0.1128], ["Rh", "4i", 0.3153, 0, 0.7807], ["Cu", "2a", 0, 0, 0], ["Cu", "4i", 0.3406, 0, 0.4698]], "relaxed_in": "r²SCAN", "starting_structure": "a calculated one from the Alexandria database"}, "values": {"mean_charges_e": {"Sc": 1.5, "Rh": -1.81, "Cu": -0.8}, "charges_of_unlike_sites_e": {"Cu1": -1.0, "Cu2": -0.7}, "mean_basin_volumes_Å3": {"Sc": 10.9, "Rh": 24.8, "Cu": 17.7}}, "ground_state": {"method": "r²SCAN", "program": "our DFT code", "energy_above_hull_meV_per_atom": 101, "magnetic_order": "none"}, "run_times": {"this_property": ["Our DFT code, r²SCAN single point with Bader charges (9 atoms, 648 k-points): 16 s on 16 vCPUs (Intel Xeon)."]}}